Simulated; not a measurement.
{"formula": "C6H6ClO2PSn", "space_group": "P-1", "property": "lattice thermal conductivity", "of": {"temperature_K": 300}, "method": {"name": "the phonons' Boltzmann equation by relaxation times, with three-phonon and isotope scattering, and wave-like tunnelling between branches, on forces from r²SCAN+rVV10", "program": "The DFT code and phono3py 4.13, with our own scripts for the force constants", "known_error": "In our tests near 300 K, some in PBEsol, crystals that were too anharmonic for this method or had imaginary modes came out at 0.3 to 4 times the measured value."}, "notes": ["Hydrogen's zero-point motion is large, and its effect on the force constants is left out. An element's sites are numbered in the order in which the structure lists them.", "Wavevectors q are in the reciprocal axes of the conventional cell.", "The values leave out spin–orbit coupling.", "The remaining notes are on the crystal's structure and ground state.", "The gap in r²SCAN+rVV10 is typically 20 to 30% too narrow, by our tests."], "caution": "Some of these results are doubtful; see the notes after them.", "structure": {"cell": {"a": 5.451, "b": 8.597, "c": 9.201, "alpha": 102.98, "beta": 95.19, "gamma": 99.39}, "sites": [["Sn", "2i", 0.2194, 0.3175, 0.078], ["H", "2i", 0.1009, 0.6379, 0.5839], ["H", "2i", 0.0899, -0.0146, 0.3751], ["H", "2i", 0.2019, 0.237, 0.5821], ["H", "2i", 0.2085, 0.8927, 0.7873], ["H", "2i", 0.3285, 0.7182, 0.1994], ["H", "2i", 0.398, 0.5753, 0.3992], ["C", "2i", 0.2683, 0.0671, 0.3855], ["C", "2i", 0.2767, 0.7211, 0.5916], ["C", "2i", 0.3356, 0.8632, 0.7056], ["C", "2i", 0.3296, 0.208, 0.5006], ["C", "2i", 0.4361, 0.0311, 0.2823], ["C", "2i", 0.4434, 0.686, 0.4884], ["P", "2i", 0.3542, 0.851, 0.1326], ["O", "2i", 0.0989, 0.8519, 0.0512], ["O", "2i", 0.4289, 0.1552, 0.9597], ["Cl", "2i", 0.2219, 0.4619, 0.8646]], "relaxed_in": "r²SCAN+rVV10", "starting_structure": "a measured one from the Crystallography Open Database"}, "values": {"conductivity_W_per_m_K": null}, "ground_state": {"method": "r²SCAN+rVV10", "program": "dft", "energy_above_hull_meV_per_atom": 126, "magnetic_order": "none"}, "notes_on_the_results": {"notes": ["The conductivity isn't settled, since the fitted force constants give imaginary phonons, among them one of 9i cm⁻¹ at q = (0, 1/2, 1/2) (in the Brillouin zone of P-1), with 63% of its kinetic energy on C (17% on C6 and 16% on C4) and 16% on Sn, which may be the fit's error or a real instability.", "With the imaginary modes simply left out, phono3py gives 1.3 W/(m K) at 300 K, as a mean over directions, with principal values from 0.43 to 2.6. That is by relaxation times and tunnelling, and without four-phonon scattering. It may be far off, and counts as no value. In our test in DFT, five real crystals with modes of up to 110i cm⁻¹ came out at 0.3 to 1.9 times their measured conductivities.", "Its harmonic spectrum, by frozen waves, leaves it unsettled whether any mode is imaginary. The lowest came out at 7i cm⁻¹ at q = (0, 1/2, 1/2).", "The remaining notes are on the crystal's structure and ground state.", "Its volume ends 5% smaller than in the measured structure from which it began. The calculation leaves out thermal and zero-point expansion."]}, "run_times": {"this_property": ["Drawing of randomly displaced supercells: 7 s on 4 vCPUs (AMD EPYC).", "r²SCAN+rVV10 single point, 146 runs: from 8 s (136 atoms, 2 k-points) to 61 s (136 atoms, 6 k-points) on 16 vCPUs, summing to 53 min.", "r²SCAN DFPT permittivity and Born charges with their ground state (34 atoms, 30 k-points, further k-points of its own for the field's response): 40 s on 16 vCPUs (Intel Xeon).", "phono3py, harmonic phonons, after a fit of force constants to given forces (34 atoms, 175 q-points): 28 min on 32 vCPUs (AMD EPYC).", "phono3py, phonon Boltzmann transport by relaxation times with three-phonon scattering, after a fit of force constants to given forces (34 atoms, 175 q-points): 38 min on 32 vCPUs (Intel Xeon).", "Together these used 50 vCPU-hours."]}}